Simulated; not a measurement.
{"formula": "CuNi2S4", "space_group": "Cmmm", "property": "orbital make-up of the electronic states", "method": {"name": "r²SCAN, with Löwdin's projections of the states", "program": "our DFT code", "known_error": "In our tests on 61 crystals, our DFT code and VASP agreed within 0.05 eV on a centre and 1 point on a share nine times in ten, but another choice of orbitals often changes a share by 10 to 60% of itself, and typically moves a centre by 0.1 eV, or by 0.3 for an early metal's d and 0.7 for a metal's p."}, "notes": ["Our DFT code projects the states on free atoms' orbitals, made orthogonal by Löwdin's method, and our own script averages over energy, so counts and shares are approximate.", "A shell's centre is the mean energy of the middle 80% of its filled states, over all its element's atoms, and its marks are the means around their 10% and 90% points. Its count includes its share of the bonds, so a formally empty shell has one too.", "Energies are from the Fermi level, and states are counted down to −12 eV, or −17 for S 3p. A shell may have gaps between its marks, so its centre is a mean and needn't be a level. Weight in a distant band can pull a mark far out, and the centre too.", "Densities of states are of both spins, and are converged to about 5%, except beside narrow peaks and in dips. Those at the Fermi level are averaged over about 0.1 eV, so beside a steep edge they take in its tail.", "The rest of the states lies in shells that aren't named, such as most elements' outer s, or in no orbital, as between the atoms. Most metals' empty p shells aren't projected on, so their neighbours' counts and shares take in part of that weight.", "The remaining notes are on the crystal's structure and ground state.", "Without a U, r²SCAN can turn an insulating sulfide or selenide with moments into a metal, as r²SCAN did GaV₄S₈ in our tests, though most such metals had no gap in HSE06 either."], "caution": "The crystal's structure or ground state is in some doubt; see the notes after the results.", "structure": {"cell": {"a": 6.58, "b": 9.869, "c": 6.712}, "sites": [["Cu", "4i", 0, 0.3541, 0], ["Ni", "4f", 0.25, 0.25, 0.5], ["Ni", "4k", 0, 0, 0.2537], ["S", "4g", 0.2317, 0, 0], ["S", "4h", 0.2344, 0, 0.5], ["S", "8n", 0, 0.2299, 0.2773]], "relaxed_in": "r²SCAN", "starting_structure": "a calculated one, made by putting other elements into a structure from the Materials Project or the Crystallography Open Database and relaxing it with the learned potential PET-OMat"}, "values": {"filled_shells": {"Cu 3d": {"electrons_per_atom": 9.6, "centre_eV": -2.78, "lower_mark_eV": -4.6, "upper_mark_eV": -1.3}, "Ni 3d": {"electrons_per_atom": 8.5, "centre_eV": -2.97, "lower_mark_eV": -5.0, "upper_mark_eV": -1.6}, "S 3p": {"electrons_per_atom": 4.6, "centre_eV": -4.11, "lower_mark_eV": -6.5, "upper_mark_eV": -1.0}}, "states_at_the_fermi_level_per_eV_per_atom": 0.27, "mean_states_per_eV_per_atom_in_ranges_from_the_fermi_level": {"−1.5 to 0 eV": 0.53, "−0.3 to 0 eV": 0.3, "0 to 0.3 eV": 0.41, "0 to 1.5 eV": 0.64}, "shares_at_the_fermi_level_percent": {"S 3p": 56, "Ni 3d": 25, "Cu 3d": 13, "the rest": 5}, "states_at_the_fermi_level_per_eV_per_atom_of_its_element": {"Cu 3d": 0.26, "Ni 3d": 0.24, "S 3p": 0.27}}, "ground_state": {"method": "r²SCAN", "program": "our DFT code", "energy_above_hull_meV_per_atom": 21, "magnetic_order": "antiferromagnetic"}, "notes_on_the_results": {"notes": ["Within 1.5 eV of the Fermi level the density of states, per eV and atom and averaged over about 0.1 eV, is highest (1.07) at the lower end of that range. Within 1.5 eV of the Fermi level it is lowest (0.27) at the Fermi level.", "The remaining notes are on the crystal's structure and ground state.", "The crystal lies 21 meV per atom above another structure of this formula, one built by analogy with a form of CuCo₂S₄, in space group Fd-3m.", "DFT often gives a metal weak moments that the real one lacks, so this one's may not be real."]}, "run_times": {"this_property": ["Our DFT code, r²SCAN single point with density of states (28 atoms, 7×7×7 k-mesh, 12×12×12 k-mesh for the density of states, spin-polarised): 9.2 min on 16 vCPUs (Intel Xeon)."]}}